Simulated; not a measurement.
{"formula": "SrAl2Cl8", "space_group": "P2/c", "property": "spin–orbit splittings at the band edges", "method": {"name": "r²SCAN with spin–orbit coupling", "program": "dft", "known_error": "In our tests on 11 semiconductors with no atom heavier than tellurium, r²SCAN's split-off energies were typically 5% under the measured ones (in Carrier and Wei, arXiv:cond-mat/0403409), while its gaps are usually too narrow, and its spin splittings have had only one test against measurement (Sakano et al., arXiv:1205.3005)."}, "notes": ["The bands, and so the gap, were made self-consistent with spin–orbit coupling, with no atom moved.", "The crystal has an inversion, which with time reversal keeps every level twofold, so no band's spins are split.", "The remaining notes are on the crystal's structure and ground state.", "The gap of a halide in r²SCAN+rVV10 is typically 25 to 35% too narrow, by our tests."], "structure": {"cell": {"a": 6.709, "b": 6.959, "c": 12.832, "beta": 92.23}, "sites": [["Sr", "2e", 0, 0.1703, 0.25], ["Al", "4g", 0.182, 0.2564, 0.9139], ["Cl", "4g", 0.1222, 0.171, 0.6175], ["Cl", "4g", 0.2654, 0.4935, 0.3279], ["Cl", "4g", 0.235, 0.3273, 0.0754], ["Cl", "4g", 0.3521, 0.0107, 0.8676]], "relaxed_in": "r²SCAN+rVV10", "starting_structure": "a calculated one from the Materials Project"}, "values": {"r²SCAN_gap_without_the_coupling_eV": 6.03, "r²SCAN_gap_with_the_coupling_eV": 6.03, "valence_top_at": "Γ", "conduction_bottom_at": "Γ", "valence_spin_splitting_meV": 0, "valence_spin_splitting_coefficient_α_eV_Å": 0, "conduction_spin_splitting_meV": 0, "conduction_spin_splitting_coefficient_α_eV_Å": 0}, "ground_state": {"method": "r²SCAN+rVV10", "program": "dft", "energy_above_hull_meV_per_atom": 0, "magnetic_order": "none"}, "notes_on_the_results": {"notes": ["Without the coupling, neither edge is a threefold level that lies clear of the other bands, so no split-off energy is given."]}, "run_times": {"this_property": ["r²SCAN single point (22 atoms, 18 k-points): 13 s on 4 vCPUs (AMD EPYC).", "r²SCAN single point (22 atoms, 64 k-points): 12 s on 16 vCPUs (AMD EPYC).", "r²SCAN single point with band energies (22 atoms, 18 k-points, bands at 66 k-points): 31 s on 16 vCPUs (AMD EPYC).", "r²SCAN single point with band energies (22 atoms, 18 k-points, bands at 5 k-points): 11 s on 4 vCPUs (AMD EPYC).", "r²SCAN+SOC single point with band energies (22 atoms, 18 k-points, with a search for the band edges over many further k-points): 28 s on 16 vCPUs (AMD EPYC).", "Together these used 21 vCPU-minutes."]}}